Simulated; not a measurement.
{"film": "amorphous In–Ga–Zn oxide (In:Ga:Zn = 4:2:3)", "defect": "one H in an oxygen vacancy", "method": "Plane-wave PAW DFT in VASP 6.6.1, with the potentials In_d, Ga_d_GW, Zn, O and H, at 450 eV, in a periodic amorphous cell of about 72 metal atoms, made self-consistent at the one k-point (¼, ¼, ¼). Each run begins with a rough one in PBEsol, which in a charged cell gives a BRMIX warning, as it starts from neutral atoms. Every run is a single point at a structure that r²SCAN relaxed in our DFT code, in a cell that a learned potential had quenched. A defect's structure is a minimum from a search about one site. It needn't be the lowest there, nor its charge the stable one. The cell has one defect for about 100 O, and a uniform background cancels any charge. Its O are matched to the perfect film's by the least movement, which also names any vacant site, and a distance from the defect is from the nearest of that site and its H. r²SCAN and LAK are meta-GGAs, and HSE06 is a screened hybrid. A shift is a core electron's binding energy, as XPS sees it, less its element's mean in the perfect cell. An initial-state shift has no hole, and is that of the depth of r²SCAN's 1s level, for the metals too. A shift with the hole comes from the cost in total energy of taking an electron from one atom's O 1s, In 3d, Ga 2p or Zn 2p shell and out of the cell, while the valence electrons relax, without spin, and the atoms and the other core electrons are held. That cost less the 1s level's depth is set against its mean over eight O, or two atoms of that metal, drawn at random from the perfect cell, and the difference is added to the initial-state shift. A defect's cell is aligned with the perfect one on the levels of the half of the atoms that lie furthest from the defect. The atoms described are any hydroxyl's O, the nearest metal to any H on metal and, where electrons are trapped, the nearby metal or pair of metals whose spheres gain most s electrons in r²SCAN. Beside an H, those must also match the metals that hold the electrons in our DFT code. If that leaves no O or no metal, the most changed one is added, which is that within 4 Å whose 1s level the defect moves most, up or down. In, Ga and Zn count as bonded to O within 2.65, 2.35 and 2.5 Å, and to H within 2.45, 2.2 and 2.25, and H to O within 1.3.", "film's_making": "The film is modelled by 6 cubic, periodic and stoichiometric cells of 168 atoms, with no surface and no hydrogen of their own. A learned potential cooled each from a melt, at 10 K/ps from 1,900 to 700 K, at no pressure. 2 more of this film's cells were dropped for beginning to crystallise. r²SCAN relaxed the cells to zero pressure, though a cube keeps a shear stress of about 1 GPa, and aged them: it put a vacancy (neutral, and +2) or a proton at each O, or a hydride beside each metal atom, relaxed, undid that and relaxed again, and kept any form that was over 0.04 eV lower with no O–O or metal–metal bond. A wider search can still find lower ones. A sputtered or ALD film isn't made so, and its structure may differ.", "known_errors": "An initial-state shift can have the wrong sign beside a defect: in our first 450 or so defects, r²SCAN's hole added 0.4 to 1.0 eV at a hydroxyl, and took 0.3 to 1.0 eV from a metal with trapped electrons, 0.2 ± 0.1 from a hydride's metal and 0.1 ± 0.2 from an O beside a vacancy. Beside a charged defect that was alone, with no free carriers, the shifts would be roughly 0.2 eV higher for each positive charge and lower for each negative one, which can be 100% of them, and that isn't added. The few drawn atoms leave the zero of the shifts with a hole unsure by about 0.04 eV, or 8% of a shift of 0.5 eV. In five defects' cells, a cutoff of 600 eV or four k-points moved r²SCAN's shifts by at most 0.01 eV, or 2% of their mean size. Between gases, such shifts were within about 5% of those of PySCF with all electrons, though each metal had only two or three gases. No larger cell was tried, and no second code has repeated a film.", "lab_check": "Against hydroxyls' measured O 1s shifts in eight crystalline hydroxides and oxyhydroxides, r²SCAN's were 14% (0.16 eV) off on average, mostly too small, which passes our bar of 25%. LAK's and HSE06's were 12% off. In amorphous InGaZnO₄, ZnGa₂O₄ and ZnAl₂O₄, seven separations of O 1s from a metal's line, less the same in that metal's own oxide, were 92% (0.23 eV) off in r²SCAN, which misses that bar, though the sources themselves scatter by 0.1 to 0.3 eV. The shifts of metal–metal bonds in GaSe and InSe had the right sign and were 33% too small, but are too few for a test. No shift at a vacancy or a hydride was checked.", "series": "XPS shifts: single H atoms in oxygen vacancies in amorphous In–Ga–Zn oxide (In:Ga:Zn = 4:2:3)", "cell": {"name": "cell 6, site 152", "atoms_with_no_defect": "In32 Ga16 Zn24 O96", "side_Å": 13.03, "film's_density_g/cm³": 6.04}, "charge": "−1", "hydrogen_is": "H on metal", "metals_about_the_vacant_site_in_the_perfect_film": "InGaZn2", "atoms_within_4_Å_of_the_defect_or_described_below,_by_their_numbers_in_this_cell,_xyz_in_Å": "the vacant site: 0.18 0.09 0.08; H 167: 0.00 0.00 0.00; Ga 45: 0.25 -1.26 -0.96; Zn 59: -1.34 1.46 -0.50; In 26: 1.67 1.78 1.12; O 140: -0.31 2.55 0.65; O 77: 0.59 0.78 2.62; O 122: -1.04 -1.17 -2.28; O 153: -0.51 -2.80 -0.10; O 146: 1.95 -1.82 -1.27; Zn 56: 0.37 -2.40 1.64; O 110: 2.44 1.73 -0.81; O 88: 2.10 -1.53 1.83; O 141: -2.92 0.66 -1.08; O 98: -0.93 1.89 -2.53; Zn 70: 3.18 -1.66 0.23; In 10: 0.76 0.63 -3.44; O 139: -3.21 -0.56 1.70; In 1: -0.96 1.91 3.24; O 126: -0.99 -2.33 2.93; In 28: -2.35 0.33 -3.14; O 158: 3.34 0.98 2.27", "about_this_form": ["A wider search in r²SCAN has since found a lower form at this site and charge.", "In r²SCAN this form's highest filled level lies over the conduction edge or within 0.3 eV of it, so in a larger cell the band may take its electrons.", "Its H is bonded as at charge +1, and metals nearby trap the two further electrons. Except in Ga-rich films with no In, such forms nearly always lie over their site's form at +1 in HSE06, even with the Fermi level at the conduction edge."], "atoms": [{"line": "O 1s of atom 153", "is": "the most changed O within 4 Å", "neighbours_(and_how_many_O_each_metal_has)": "Ga at 1.92 Å (3 O), Ga at 1.92 Å (4 O), Zn at 1.99 Å (4 O), In at 2.36 Å (6 O)", "from_the_defect_Å": 2.85, "in_the_perfect_film": "Ga at 1.89 Å (4 O), Ga at 1.91 Å (5 O), In at 2.21 Å (5 O), Zn at 2.37 Å (5 O)", "moved_from_there_Å": 0.17, "initial-state_shift_in_r²SCAN_eV": 0.53, "of_which_the_change_from_the_perfect_film_eV": 0.52, "shift_with_the_hole_eV": {"r²SCAN": 0.6, "LAK": 0.6, "HSE06": 0.59}}, {"line": "Ga 2p of atom 45", "is": "the nearest metal to an H on metal", "neighbours": "O at 1.82, 1.85 and 1.92 Å; H at 1.60 Å; nearest metal Zn at 2.84 Å", "from_the_defect_Å": 1.6, "in_the_perfect_film": "O at 1.79, 1.82, 1.84 and 1.89 Å; nearest metal Zn at 2.81 Å", "moved_from_there_Å": 0.24, "initial-state_shift_in_r²SCAN_eV": 0.56, "of_which_the_change_from_the_perfect_film_eV": 0.6, "shift_with_the_hole_eV": {"r²SCAN": 0.25, "LAK": 0.25, "HSE06": 0.21}}, {"line": "In 3d of atom 10", "is": "a metal with a share of the trapped electrons", "neighbours": "O at 2.12, 2.23 and 2.30 Å; nearest metal In at 2.99 Å", "from_the_defect_Å": 3.58, "in_the_perfect_film": "O at 2.06, 2.07, 2.15, 2.21 and 2.25 Å; nearest metal Zn at 3.13 Å", "moved_from_there_Å": 1.45, "s_electrons_gained_in_r²SCAN": 0.23, "initial-state_shift_in_r²SCAN_eV": 0.48, "of_which_the_change_from_the_perfect_film_eV": 0.39, "shift_with_the_hole_eV": {"r²SCAN": -0.23, "LAK": -0.23, "HSE06": -0.3}}], "other_atoms_within_4_Å": {"columns": "the atom (and its neighbours), its distance from the defect in Å, its initial-state shift in r²SCAN, and the change in that from the perfect film, in eV", "rows": ["Zn 59 (3 O and 1 H, was 4 O) 2.04 1.03 0.51", "In 26 (5 O, was 6 O) 2.49 0.11 0.19", "O 140 (In2Zn, was In3Zn) 2.57 0.47 -0.04", "O 77 (In3, was In3Zn) 2.67 -0.12 -0.15", "O 122 (In2Ga, was In2GaZn) 2.77 0.09 -0.10", "O 146 (InGaZn) 2.92 0.05 -0.22", "Zn 56 (4 O, was 5 O) 2.93 0.07 0.21", "O 110 (In2Zn) 2.93 0.13 0.45", "O 88 (InZn3) 3.05 -0.15 0.25", "O 141 (In2Zn) 3.19 -0.27 0.08", "O 98 (In3Zn) 3.29 0.48 0.15", "Zn 70 (4 O) 3.47 -0.30 -0.05", "O 139 (In2Ga) 3.68 -0.36 -0.16", "In 1 (4 O, was 5 O) 3.82 0.07 -0.04", "O 126 (In2Zn) 3.88 -0.30 -0.01", "In 28 (5 O) 3.93 0.36 0.19", "O 158 (In4) 3.95 -0.44 0.02"]}, "initial-state_shifts_in_r²SCAN_of_the_cell's_95_O": {"mean_change_from_the_perfect_film_of_the_12_within_4_Å_eV": 0.07, "greatest_eV": {"here": 0.69, "at_the_same_sites_in_the_perfect_film": 0.78}, "number_over_+0.8_eV": {"here": 0, "at_the_same_sites_in_the_perfect_film": 0}}, "rough_addition_to_the_shifts_beside_the_defect_if_it_were_alone,_with_no_background_or_free_carriers,_as_a_point_charge_in_the_film's_calculated_static_permittivity_eV": -0.2, "mean_seconds_for_one_hole_on_16_vCPUs,_with_the_last_two_starting_from_r²SCAN's_orbitals": {"the start in PBEsol": 300, "r²SCAN": 440, "LAK": 593, "HSE06": 3136}, "run_times": ["r²SCAN ground state, with core levels and field gradients, in VASP, 2 runs (168 atoms): 496 to 650 s each on 16 vCPUs (AMD EPYC).", "single points with a core hole in r²SCAN, then LAK, then HSE06, in VASP, 3 runs (168 atoms): 3,910 to 4,964 s each on 16 vCPUs (AMD EPYC).", "LAK ground state, with core levels and field gradients, in VASP (168 atoms): 803 s on 16 vCPUs (AMD EPYC).", "HSE06 ground state, with core levels and field gradients, in VASP (168 atoms): 2,220 s on 16 vCPUs (AMD EPYC)."]}